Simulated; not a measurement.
{"formula": "C28H28CoN2O12", "space_group": "P-1", "property": "band gap", "method": {"name": "HSE06, without phonons or spin–orbit coupling", "program": "dft", "known_error": "In our tests on 44 magnetic insulators of 3d metals, HSE06 missed the measured gap, mostly an edge of absorption, by 0.7 eV on average, and was usually too wide."}, "notes": ["Excitations within a partly filled d shell can absorb light far below this gap.", "Coordinates of k are in the reciprocal axes of the conventional cell.", "The remaining notes are on the crystal's structure and ground state.", "r²SCAN+rVV10 can choose the wrong magnetic order, or give one to a crystal that really has none."], "caution": "The crystal's structure or ground state is in some doubt; see the notes after the results.", "values": {"band_gap_eV": 3.25, "gap_type": "direct", "valence_top_at": "zone-boundary point k = (0, 0.5, 0)", "conduction_bottom_at": "zone-boundary point k = (0, 0.5, 0)", "least_direct_gap_eV": 3.25}, "structure": {"cell": {"a": 7.37, "b": 7.73, "c": 10.75, "alpha": 89.87, "beta": 82.28, "gamma": 85.03}, "sites": [["N", "2i", 0.4701, 0.7605, 0.1957], ["H", "2i", 0.0081, 0.8609, 0.7937], ["H", "2i", 0.0658, 0.6196, 0.1044], ["H", "2i", 0.0833, 0.1522, 0.4823], ["H", "2i", 0.0989, 0.4186, 0.1027], ["H", "2i", 0.1439, 0.7481, 0.8676], ["H", "2i", 0.1918, 0.3786, 0.3371], ["H", "2i", 0.1996, 0.4495, 0.7934], ["H", "2i", 0.2703, 0.8902, 0.5313], ["H", "2i", 0.3091, 0.6752, 0.6509], ["H", "2i", 0.349, 0.2171, 0.9684], ["H", "2i", 0.4051, 0.5112, 0.2314], ["H", "2i", 0.4195, 0.1033, 0.3866], ["H", "2i", 0.441, 0.4205, 0.9477], ["H", "2i", 0.4536, -0.0104, 0.8314], ["Co", "1a", 0, 0, 0], ["C", "2i", 0.0792, 0.1393, 0.7342], ["C", "2i", 0.1359, 0.2658, 0.5185], ["C", "2i", 0.1371, 0.2832, 0.6477], ["C", "2i", 0.1987, 0.3932, 0.4368], ["C", "2i", 0.1971, 0.434, 0.6935], ["C", "2i", 0.2588, 0.562, 0.6122], ["C", "2i", 0.2621, 0.543, 0.4825], ["C", "2i", 0.331, 0.6788, 0.3973], ["C", "2i", 0.3335, 0.8503, 0.4376], ["C", "2i", 0.3764, 0.7867, 0.9848], ["C", "2i", 0.4002, 0.639, 0.2729], ["C", "2i", 0.4132, 0.9708, 0.3569], ["C", "2i", 0.4814, 0.9235, 0.2355], ["C", "2i", 0.4734, 0.2812, 0.9371], ["O", "2i", 0.0126, 0.7907, 0.8725], ["O", "2i", 0.0378, 0.0026, 0.6862], ["O", "2i", 0.0798, 0.1648, 0.8513], ["O", "2i", 0.1617, 0.5244, 0.0911], ["O", "2i", 0.269, 0.9132, 0.0309], ["O", "2i", 0.3786, 0.7162, 0.8798]], "relaxed_in": "r²SCAN+rVV10", "starting_structure": "a measured one from the Crystallography Open Database"}, "ground_state": {"method": "r²SCAN+rVV10", "program": "dft", "energy_above_hull_meV_per_atom": 163, "band_gap_eV": 1.4, "magnetic_order": "ferromagnetic", "kind_of_order_is_decided_in_this_method": false}, "notes_on_the_results": {"notes": ["Both edges belong to the minority spin.", "The remaining notes are on the crystal's structure and ground state.", "Its volume ends 5% smaller than in the measured structure from which it began. The calculation leaves out thermal and zero-point expansion.", "The magnetic order is undecided, since the lowest states are too close to rank with confidence. The spins lie 7.4 Å or more apart and hardly couple, so they would be paramagnetic at all but the lowest temperatures."]}, "run_times": {"this_property": ["HSE06 single point with band energies (71 atoms, 12 k-points, bands at 6 k-points, spin-polarised): 1.7 min on 32 vCPUs (AMD EPYC)."]}}